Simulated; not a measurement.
{"formula": "Ba3Ho4O9", "space_group": "R32", "property": "band gap", "method": {"name": "HSE06, without phonons or spin–orbit coupling", "program": "our DFT code"}, "notes": ["Real 4f levels can lie within the gap, and absorb light below it.", "The remaining notes are on the crystal's structure and ground state.", "Ho is calculated as trivalent, with its 4f electrons held in the core, so their moment and levels are left out. Its PAW file is pslibrary's, regenerated with an added f projector that was set by agreement with VASP."], "caution": "The crystal's structure or ground state is in some doubt; see the notes after the results.", "structure": {"cell": {"a": 6.066, "c": 25.263}, "sites": [["Ba", "3a", 0, 0, 0], ["Ba", "6c", 0, 0, 0.4174], ["Ho", "6c", 0, 0, 0.1568], ["Ho", "6c", 0, 0, 0.2819], ["O", "9d", 0.4393, 0, 0], ["O", "18f", 0.0135, 0.5643, 0.4438]], "relaxed_in": "r²SCAN", "starting_structure": "a calculated one from the Materials Project"}, "values": {"band_gap_eV": 4.74, "gap_type": "direct", "valence_top_at": "Γ", "conduction_bottom_at": "Γ", "least_direct_gap_eV": 4.74}, "ground_state": {"method": "r²SCAN", "program": "our DFT code", "energy_above_hull_meV_per_atom": 24, "band_gap_eV": 3.83, "magnetic_order_without_4f_moments": "none"}, "notes_on_the_results": {"notes": ["The remaining notes are on the crystal's structure and ground state.", "The crystal's relaxation began in space group R3 with 16 atoms in the primitive cell, and ended within 0.03 Å of the higher symmetry of space group R32.", "The crystal lies 24 meV per atom above another structure of this formula, one from our own calculations in space group R-3c."], "on_the_method": {"known_error": "In our tests on crystals other than halides to which it gave 4 to 6 eV, HSE06 missed 14 measured band gaps by 0.4 eV on average, nearly always too narrow, and 28 edges of absorption by as much, either way."}}, "run_times": {"this_property": ["Our DFT code, HSE06 single point with band energies (16 atoms, 25 k-points, bands at 7 k-points): 2.4 min on 16 vCPUs (AMD EPYC)."]}}